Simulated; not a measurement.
{"formula": "Y2Ga", "space_group": "Pnma", "property": "electric field gradients and quadrupole couplings", "method": {"name": "r²SCAN", "program": "dft", "known_error": "In our tests on 74 crystals, none a known magnet or with a U, 83 quadrupole couplings lay typically 10% from the measured ones, but small ones can be far off, and in four salts with nearly degenerate d orbitals Fe's Mössbauer splittings were mostly 1.6 to 3 times too large."}, "notes": ["The gradients are for atoms at rest. Vzz is the tensor's principal value of largest size. A coupling is the size of eQVzz/h, for the isotope's tabulated quadrupole moment Q (Stone, IAEA, INDC(NDS)-0833, 2021). A site's number counts its element's sites in the structure's order.", "The gradients are those of the magnetic state, whose order, uneven filling of the orbitals or slight distortion can give a site a gradient or an asymmetry that the structure's symmetry forbids. Where it makes a site's atoms differ, the largest is given. An NQR line leaves out the hyperfine field of that order, which would split it.", "The remaining notes are on the crystal's structure and ground state.", "r²SCAN can give a metal moments that are too large, or that the real one lacks, and can choose the wrong order."], "caution": "Some of these results are doubtful; see the notes after them.", "values": {"sites": {"Y1": {"Vzz_1e21_V_per_m2": -1.78, "asymmetry": 0.27}, "Y2": {"Vzz_1e21_V_per_m2": -3.0, "asymmetry": 0.78}, "Ga": {"Vzz_1e21_V_per_m2": -1.35, "asymmetry": 0.18, "Vzz_axis": "at 26° to its shortest bond (to Y)", "isotope": "69Ga", "quadrupole_coupling_size_MHz": 5.59, "highest_NQR_line_MHz": 2.81}}}, "structure": {"cell": {"a": 7.805, "b": 4.494, "c": 9.147}, "sites": [["Y", "4c", 0.0315, 0.25, 0.1645], ["Y", "4c", 0.1402, 0.25, 0.5712], ["Ga", "4c", 0.2527, 0.25, 0.8766]], "relaxed_in": "r²SCAN", "starting_structure": "a calculated one from the Open Quantum Materials Database"}, "ground_state": {"method": "r²SCAN", "program": "dft", "energy_above_hull_meV_per_atom": 31, "magnetic_order": "ferromagnetic"}, "notes_on_the_results": {"notes": ["By Löwdin's projections, Ga's p orbital along the axis of Vzz holds 0.94 electrons, and the two across it 0.94 each on average. These counts move charge from anions to cations, so they compare only between sites with like neighbours, and to about 0.03 electron. In our tests an imbalance of under 0.2 electron followed the gradient poorly.", "At Y1 and Y2, a coarser mesh of k-points may change the gradient by up to a quarter, or by 0.04 × 10²¹ V/m² where it is small.", "The remaining notes are on the crystal's structure and ground state.", "The crystal's relaxation moved far from the starting structure."]}, "run_times": {"this_property": ["r²SCAN single point with electric field gradients, 2 runs (12 atoms, spin-polarised): 51 s (280 k-points) and 1.8 min (588 k-points) on 16 vCPUs (Intel Xeon).", "r²SCAN single point (12 atoms, 280 k-points, spin-polarised): 58 s on 16 vCPUs (Intel Xeon).", "Together these used 58 vCPU-minutes."]}}